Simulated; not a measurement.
{"film": "amorphous InGaZnO₄ (cooled at 270 K/ps)", "atoms_in_a_cell": {"In": 24, "Ga": 24, "Zn": 24, "O": 96}, "method": "Plane-wave PAW calculations in our DFT code, on periodic amorphous cells of about 72 metal atoms, which a learned potential quenched and r²SCAN relaxed. The other methods are single points there, and the nuclei are at rest. DD-PBE0 has 1/ε∞ of exact exchange, and HISS is a double range-separated hybrid. DD-RSH-CAM has Thomas and Fermi's range here, counting the d shells, which isn't fitted to ε(q) as the published method's is. In the gaps that share is 0.279 and that range 1.28 Å⁻¹, while for ε∞ DD-PBE0's share is 1.11 over r²SCAN's ε∞ of the cell. The structures are from the one k-point (¼, ¼, ¼), and the levels and masses from a 2×2×2 mesh that includes Γ. Permittivities are by perturbation theory, with the field on a shifted 2×2×2 mesh. The middle of the smooth cutoff is at 540 eV, or 510 in the hybrids and 570 in TASK, and the ageing's trials were at 330.", "film's_making": "The film is modelled by 8 cubic, periodic and stoichiometric cells of 168 atoms, with no surface and no hydrogen of their own. A learned potential cooled each from a melt, at 270 K/ps from 1,900 to 700 K, at no pressure. r²SCAN relaxed the cells to zero pressure, though a cube keeps a shear stress of about 1 GPa, and aged them: it put a vacancy (neutral, and +2) or a proton at each O, or a hydride beside each metal atom, relaxed, undid that and relaxed again, and kept any form that was over 0.04 eV lower with no O–O or metal–metal bond. A wider search can still find lower ones. A sputtered or ALD film isn't made so, and its structure may differ.", "definitions": "The gap is from the highest filled level to the lowest empty one. The former is a localised tail state, so it isn't a Tauc gap. An edge's zero is the electrostatic potential within 0.5 Å of the O nuclei, less the free atom's, as a mean. It depends on the PAW datasets, so only changes between films in one method mean anything. Those aren't band offsets, since the zero moves with O's neighbours, as a core level does. The mass is the mean of three at the conduction band's minimum, with no carriers. The ions' part is harmonic and at fixed strain, and one soft mode can raise it greatly, so a film's is its cells' median. A metal atom is bonded to each O within 2.65 Å for In, 2.4 for Ga and 2.5 for Zn. The number of atoms that a state is spread over is the inverse of the sum of their shares' squares. Bragg strength is the mean of the three largest |⟨exp(ik·r)⟩|², and crystal-like atoms are counted by Steinhardt's q₆, each for the more ordered of the cations and the anions. A cell that passed 0.35 or 25% was dropped.", "known_errors": "In one cell of InGaZnO₄, Γ alone gave gaps within 0.05 eV (1.1%) of this mesh's in r²SCAN, TASK, HSE06, PBE0, DD-RSH-CAM and G₀W₀, and finer meshes raised r²SCAN's ε∞ by 0.4%. G₀W₀'s gap there, at Γ, was 21% wider from HSE06 than from r²SCAN. Before any ageing, eight cells of InGaZnO₄ that were three times as large had mean gaps at Γ 11 ± 4% narrower in r²SCAN and 7 ± 2% in HSE06 than eight of this size (with standard errors). So the gap isn't converged in size, probably since a larger cell holds a deeper tail state. In r²SCAN those cells were 1.3 ± 0.8% denser, and their mean bonds 0.1 to 0.2% longer. For ten cells drawn at random across the films, r²SCAN in VASP (at 600 eV, with its own PAW datasets) gave gaps at Γ 1.2 to 2.7% narrower than our DFT code's, and pressures of 0.8 to 1.1 GPa, which our DFT code's stiffnesses turn into 0.8 to 1.2% more volume. With harder datasets, at 750 eV and Γ alone, one of them had −0.6 GPa.", "lab_check": "Against measured films, r²SCAN's densities of InGaZnO₄, In₂O₃ and Ga₂O₃ were 2.3% off and the peaks of six bond lengths 0.9% (root mean squares), within our bars of 5 and 2%. Ten measured gaps, of eight compositions from In:Ga:Zn 1:0:1 to Ga₂O₃, were compared with the nearest of ours. On average HSE06's were 21% too narrow, which misses our bar of 15%, r²SCAN's 56%, TASK's 25% and those of G₀W₀ on r²SCAN 6%, while HISS's were 8% too wide, DD-PBE0's 9% and DD-RSH-CAM's 34%. A measured gap is an extrapolated onset, which leaves out the tail states that set these. HSE06's changes with composition were off by 18% of the measured changes (0.14 eV), within our bar of 50%. With no bar set, for InGaZnO₄ and Ga₂O₃ the root of DD-PBE0's ε∞ was 3 to 5% under the refractive index at 620 to 980 nm, and that ε∞ with the ions' part was 1 and 10% over the static permittivity. The masses and edges weren't checked.", "cell": 3, "structure_in_r²SCAN": {"cube's_side_Å": 13.0094, "positions_Å": ["In 5.667 5.222 7.302", "In 3.103 2.922 2.474", "In 2.906 4.193 12.303", "In 6.023 9.338 11.337", "In 5.189 6.204 10.329", "In 2.966 11.161 2.430", "In 3.069 3.246 5.715", "In 12.918 10.932 5.105", "In 10.911 10.697 1.703", "In 7.710 11.756 9.861", "In 0.681 12.012 13.009", "In 5.204 8.519 7.155", "In 10.978 12.531 11.847", "In 7.327 3.449 2.137", "In 5.353 5.638 0.808", "In 10.520 5.871 8.110", "In 5.144 0.455 3.348", "In 7.768 7.941 9.088", "In 4.228 11.109 5.982", "In 7.737 2.346 8.550", "In 12.798 0.298 2.729", "In 7.331 8.803 1.508", "In 0.475 3.726 7.189", "In 2.387 6.281 8.334", "Ga 10.892 4.195 1.941", "Ga 10.787 8.263 4.279", "Ga 0.389 3.151 3.708", "Ga 8.058 6.328 12.687", "Ga 2.598 8.434 10.936", "Ga 10.740 6.674 11.095", "Ga 8.010 10.451 6.776", "Ga 10.160 12.063 4.874", "Ga 10.056 2.168 4.002", "Ga 8.479 1.186 12.748", "Ga 2.572 0.512 8.152", "Ga 6.127 2.931 11.751", "Ga 12.929 11.748 9.566", "Ga 8.242 7.340 5.933", "Ga 2.950 3.469 9.172", "Ga 11.793 2.380 12.301", "Ga 4.825 8.381 3.336", "Ga 2.145 8.960 4.824", "Ga 0.065 4.598 10.508", "Ga 1.722 9.594 7.998", "Ga 8.364 4.924 10.010", "Ga 8.232 11.426 0.347", "Ga 5.267 0.208 10.266", "Ga 3.774 0.765 0.046", "Zn 10.216 12.705 7.876", "Zn 5.427 5.114 3.915", "Zn 3.148 6.242 5.423", "Zn 12.783 7.708 6.314", "Zn 3.818 8.146 0.595", "Zn 12.138 1.496 9.356", "Zn 0.151 6.224 3.609", "Zn 2.604 6.100 2.460", "Zn 3.918 10.871 9.460", "Zn 10.850 5.054 5.173", "Zn 7.571 10.548 3.802", "Zn 11.820 8.824 8.916", "Zn 0.577 6.561 0.003", "Zn 9.485 9.247 11.660", "Zn 7.917 0.294 3.009", "Zn 10.644 7.399 1.198", "Zn 10.452 2.935 7.298", "Zn 2.431 0.366 4.845", "Zn 8.060 4.180 5.723", "Zn 12.502 1.006 5.840", "Zn 12.599 9.192 11.966", "Zn 0.385 8.873 2.135", "Zn 8.585 6.093 3.215", "Zn 1.606 1.093 11.010", "O 11.712 6.719 4.774", "O 1.298 4.482 9.083", "O 7.423 5.399 1.146", "O 8.372 8.679 7.230", "O 12.723 11.182 11.312", "O 3.737 12.003 4.160", "O 11.249 8.690 2.520", "O 4.120 6.650 3.656", "O 9.420 1.427 7.871", "O 9.393 4.095 8.732", "O 2.043 4.455 3.464", "O 6.566 8.953 3.462", "O 6.838 10.229 0.055", "O 11.724 12.585 0.981", "O 5.045 4.477 11.934", "O 11.119 8.638 10.751", "O 2.512 12.814 12.150", "O 9.358 6.800 9.675", "O 6.905 5.858 9.115", "O 8.985 7.744 4.263", "O 2.682 2.694 10.771", "O 9.962 10.828 12.685", "O 5.704 8.317 9.336", "O 4.596 4.583 5.556", "O 8.870 7.933 0.225", "O 3.605 9.245 2.155", "O 5.631 11.317 10.389", "O 1.126 7.843 7.891", "O 4.290 4.670 8.933", "O 6.745 0.609 9.275", "O 10.171 1.464 12.091", "O 2.708 2.340 7.737", "O 8.913 10.758 5.208", "O 3.695 9.989 7.704", "O 9.219 5.363 11.671", "O 7.246 3.364 10.359", "O 6.689 1.808 3.124", "O 0.869 6.974 1.959", "O 4.254 12.848 1.544", "O 7.372 4.827 3.944", "O 11.859 1.771 4.009", "O 8.733 11.449 8.124", "O 8.214 12.598 11.697", "O 11.670 4.589 6.924", "O 7.336 2.580 0.101", "O 6.866 3.511 7.056", "O 11.795 9.274 5.401", "O 3.656 1.822 4.215", "O 12.202 2.986 10.568", "O 3.283 6.023 0.578", "O 1.035 2.649 5.413", "O 12.303 1.998 7.512", "O 8.440 0.054 1.188", "O 3.717 12.876 9.405", "O 3.166 6.799 10.242", "O 2.284 9.870 9.826", "O 12.778 10.029 0.728", "O 4.021 6.826 7.156", "O 1.036 4.962 12.009", "O 2.064 4.963 6.614", "O 6.469 6.970 6.260", "O 4.082 8.947 11.922", "O 8.714 10.432 2.043", "O 12.120 4.449 3.426", "O 1.269 9.944 3.517", "O 1.228 8.165 12.077", "O 3.305 2.520 0.490", "O 11.427 11.617 3.571", "O 12.896 0.880 11.983", "O 9.166 5.806 6.320", "O 11.654 6.895 12.695", "O 5.559 7.613 1.466", "O 11.876 3.585 0.589", "O 11.867 5.815 9.931", "O 6.163 10.370 6.601", "O 6.606 12.147 3.852", "O 11.323 12.383 6.279", "O 11.287 12.732 9.622", "O 3.089 12.799 6.600", "O 11.318 7.659 7.587", "O 9.803 3.351 5.370", "O 8.007 9.612 10.445", "O 9.295 0.554 4.313", "O 1.406 12.281 1.869", "O 1.470 7.260 4.928", "O 1.559 10.113 6.177", "O 12.962 10.342 8.444", "O 6.510 7.016 11.829", "O 10.079 5.820 2.115", "O 5.156 1.283 11.761", "O 1.130 1.998 2.518", "O 1.006 0.253 9.202", "O 5.052 4.099 2.248", "O 4.010 9.115 4.977", "O 9.492 3.029 2.458", "O 0.638 12.844 4.732"], "greatest_shear_stress_from_being_held_cubic_GPa": 1.7}, "network_in_r²SCAN": {"percent_of_atoms_by_their_number_of_bonds": {"In": {"5": 50, "6": 50}, "Ga": {"4": 75, "5": 25}, "Zn": {"3": 4, "4": 75, "5": 21}, "O": {"2": 1, "3": 50, "4": 49}}, "bonds'_quartiles_Å": {"In–O": [2.104, 2.17, 2.242], "Ga–O": [1.834, 1.858, 1.902], "Zn–O": [1.944, 1.986, 2.058]}, "percent_of_linked_polyhedra_that_share": {"a corner": 81, "an edge": 18, "a face": 1}, "radius_of_a_cell's_widest_void_to_the_nuclei_Å": 2.9, "Bragg_strength": 0.32, "percent_of_crystal-like_atoms": 10, "mean_Bader_charges_e": {"In": 1.94, "Ga": 1.94, "Zn": 1.31, "O": -1.3}}, "edge_states_in_HSE06": {"highest_filled": {"atoms_that_it_is_spread_over": 6, "percent_on": {"In": 4, "Ga": 1, "Zn": 10, "O": 85}}, "lowest_empty": {"atoms_that_it_is_spread_over": 145, "percent_on": {"In": 23, "Ga": 12, "Zn": 13, "O": 51}}}, "warnings_on_these_values": ["permittivities: soft_polar_mode"], "values": {"gap, in eV": {"r²SCAN": 1.24, "TASK": 2.14, "HSE06": 2.32, "HISS": 3.19, "DD-PBE0": 3.29, "DD-RSH-CAM": 3.99, "G₀W₀ on r²SCAN": 2.78}, "valence edge against a reference at the O atoms, in eV": {"r²SCAN": -10.01, "TASK": -10.45, "HSE06": -10.81, "HISS": -11.78, "DD-PBE0": -11.42, "DD-RSH-CAM": -12.15}, "conduction edge against a reference at the O atoms, in eV": {"r²SCAN": -8.77, "TASK": -8.3, "HSE06": -8.48, "HISS": -8.59, "DD-PBE0": -8.13, "DD-RSH-CAM": -8.16}, "electron's effective mass, in m₀": {"r²SCAN": 0.247, "TASK": 0.309, "HSE06": 0.274}, "optical permittivity ε∞": {"r²SCAN": 3.94, "DD-PBE0": 3.52}, "ions' part of the static permittivity": {"r²SCAN": 8.6}, "density, in g/cm³": {"r²SCAN": 5.68}, "mean In–O bond, in Å": {"r²SCAN": 2.179}, "mean Ga–O bond, in Å": {"r²SCAN": 1.883}, "mean Zn–O bond, in Å": {"r²SCAN": 2.008}, "mean number of bonds of In": {"r²SCAN": 5.5}, "mean number of bonds of Ga": {"r²SCAN": 4.25}, "mean number of bonds of Zn": {"r²SCAN": 4.17}, "mean number of bonds of O": {"r²SCAN": 3.48}}, "ageing_in_r²SCAN": {"trials": 503, "of_which_lowered_the_cell": 7, "lower_forms_taken": 5, "each_cell's_fall_in_energy_eV": [0.74], "like_trials_afterwards_at_random_sites": 24, "falls_of_over_0.04_eV_in_those": []}, "note_on_the_runs": "A run of the ageing, or of its test, holds dozens to hundreds of relaxations, of which only the longest gives the steps and atoms below. A figure in a warning there is one run's.", "run_times": ["anneals by molecular dynamics, and relaxations with a learned potential, and not DFT, 2 runs (168 atoms): 137 to 301 s each on one shared H100.", "r²SCAN relaxation of the atoms and the volume, in our DFT code, 2 runs (168 atoms): 11 s each on one H200.", "r²SCAN relaxations that age the cell, in our DFT code, 2 runs (168 to 169 atoms): 564 to 1,214 s each on one H200.", "permittivities by perturbation theory, in r²SCAN and then DD-PBE0, in our DFT code (168 atoms): 178 s on one H200.", "single points in r²SCAN, TASK, HSE06, HISS, DD-PBE0, DD-RSH-CAM, with the search for lower states, in our DFT code (168 atoms): 226 s on one H200.", "G₀W₀ on r²SCAN, in our DFT code (168 atoms): 38 s on one H200.", "effective masses by perturbation theory, in r²SCAN, TASK and HSE06, in our DFT code (168 atoms): 27 s on one H200.", "r²SCAN relaxations that test the cell's ageing, in our DFT code (167 atoms): 104 s on one H200."]}